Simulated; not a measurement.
{"fragment": "TiF4", "formula": "TiF4", "covered_by": "Ti*, 25 in the cell, or 17.9 a nm²", "face": "Al₃Ti(110)", "about": "Part of a network of reactions for the thermal atomic layer deposition of Al3Ti on itself. The slab was cut from the crystal at rev-vdW-DF2's lattice (a = 3.833, c = 8.610 Å), and is 8.1 Å thick, with its lowest 57% of atoms held and Al outermost. In rev-vdW-DF2 it had the lowest surface energy of 23 endings of 9 low-index faces that aren't polar, each in its smallest cell, at chemical potentials midway between those of the film's equilibria with its two neighbouring solids. In rev-vdW-DF2's tests of this slab with Cl, CO and an adatom, a finer k-mesh than the energies' moved an energy of adsorption by up to 0.03 eV (1.9%), a wider cell (where the site was the same) by 0.007 eV (0.5%), and more held layers by 0.07 eV (4.5%), where the percentages are of those energies' mean size.", "method": "Plane-wave PAW DFT in our DFT code. rev-vdW-DF2 made the structures and vibrations, from starts that learned potentials proposed, and r²SCAN+rVV10, optB88-vdW and RPBE are single points on those structures. optB88-vdW is close kin to rev-vdW-DF2, so their agreement shows little. RPBE has no dispersion, so it binds large fragments too weakly, to the slab and to each other. A star marks what is adsorbed. Energies are electronic, with no zero-point energy unless they say so. PET-MAD ran with D3 dispersion. The slab is Al66Ti18, with its lowest 48 atoms held, in a cell of 1.40 nm² by 27.5 Å, with a dipole correction. Its k-mesh is 2×2 shifted for structures and 3×3 shifted for energies, which are extrapolated from a Gaussian smearing of 0.2 eV. Each energy had a search for lower electronic states. rev-vdW-DF2's also tested for a magnet, and the other methods have spin only where it found one. But r²SCAN+rVV10, which favours magnets, was tried with spin on this layer in any case. In a bond or a structure the slab's atoms are marked (s) and the layer's (l), and z is from the slab's highest atom under the layer alone. Atoms count as bonded within 1.22 times the sum of their covalent radii plus 0.1 Å, and hollows of different stacking aren't told apart. Wavenumbers are with the slab held still, so by the reduced mass the stretch of a bond to one of its atoms is too low, by up to about half where that atom is much the lighter. The layer is held still too, so the stretch of a heavy atom's bond to one of its light atoms can be several times too low. The layer serves as the surface. Its atoms stay near their places in the lowest arrangement found in which all touch the slab, and none of the slab's moves by over about 1.8 Å. Each energy is taken against that layer alone. Whatever the equation names is added to the whole layer. Whether such a layer would form, or last at a process's temperature, isn't tested here.", "the_layer_alone_in_rev-vdW-DF2": {"copies_by_their_bonds": {"Ti to 1 Al": 11, "Ti to 4 Al and 1 Ti": 6, "Ti to 5 Al": 6, "Ti to 2 Al": 2}, "contacts_of_bonding_length_between_copies": {"Ti–Ti": 77}, "it_rebuilds_the_face": "It moves atoms of the slab by up to about 1.1 Å."}, "known_errors": ["Against 9 binding energies of H, O and small molecules on Ru, Rh and Ir, derived from measurements, the mean absolute error was 0.33 eV (29% of the mean size) in rev-vdW-DF2, 0.49 (43%) in r²SCAN+rVV10, 0.33 (29%) in optB88-vdW and 0.29 (25%) in RPBE. In rev-vdW-DF2, all of them were too strong. RPBE's error is mostly that of NH₃ and two alkanes, which it binds too weakly or not at all. In rev-vdW-DF2, 7 differences between them of over 0.2 eV (0.61 on average) were 25% off, and 100% had the right sign. So rev-vdW-DF2 missed our pass mark (0.2 eV and 25%, with differences under 50% off and 85% right in sign). Trends between faces are barely tested. No measured case had a halogen, a precursor or a large ligand, or was on Mo or a compound.", "In all 26 whole reactions that were checked against tabulated enthalpies (of metal halides, carbonyls and RuO₄), all four methods put the way from the gaseous precursor to the film too far uphill, by a mean 1.6 to 1.9 eV a molecule (47% to 57% of the mean size). Their spread doesn't show this error, and how it's shared among the steps is unknown.", "That check is of clean faces. Among spectators only two values were checked, water's binding among O on Ru and CO's barrier to burning among O on Rh (with 0.44 of a layer, against the measured 0.5), and the mean absolute error was 0.18 eV (20% of the mean size) in rev-vdW-DF2, 0.33 (37%) in r²SCAN+rVV10, 0.18 (21%) in optB88-vdW and 0.27 (30%) in RPBE. These are too few for a pass.", "A lower arrangement may exist. A fragment that is no step's reactant has seldom had such a start.", "Of 161 random states and tops on covered faces, a search twice as long from another seed found one lower by over 0.1 eV for 29 (18%), by 1.12 eV at most, and only a higher one for 25. It found one for 1 of the 2 that had none.", "In 14 random cases with no spin in the narrower cells, VASP's r²SCAN+rVV10 gave the saddles' heights over their two ends within 0.008 eV of this program's on average (1.0% of their mean size), and 0.04 eV at worst."], "search": "The learned potential PET-MAD relaxed 112 starts, and then 96 changes to the lowest. The starts brought the free molecule down onto the layer, and as that could bond its centre to the surface, 72 more were docked. Another learned potential relaxed the lowest again, with more starts. DFT relaxed 5 of the proposed structures.", "reaction": "TiF4(g) → TiF4*", "its_energy_eV": {"covered": {"rev-vdW-DF2": -5.42, "r²SCAN+rVV10": -6.2, "optB88-vdW": -5.54, "RPBE": -4.03, "range": "2.17 eV, 41% of their mean size (0.78 eV without RPBE)", "signs": "agree"}, "clean": {"rev-vdW-DF2": -2.34, "r²SCAN+rVV10": -2.68, "optB88-vdW": -2.48, "RPBE": -1.24}}, "rise_from_the_clean_face_eV": {"rev-vdW-DF2": -3.08, "r²SCAN+rVV10": -3.51, "optB88-vdW": -3.07, "RPBE": -2.79, "range": "0.72 eV, 23% of their mean size (0.44 eV without RPBE)", "signs": "agree"}, "in_rev-vdW-DF2": {"bonded": "Ti to 8 Ti; F to 2 Ti (×4)", "bonded_on_the_clean_face": "Ti to 4 Al and 1 Ti; F to 1 Al (×4)", "bonds_to_the_slab_Å": {"Ti1–Ti(l)": [2.75, 2.79, 2.86, 2.89, 3.23, 3.26, 3.29, 3.32], "F2–Ti(l)": [2.06, 2.18], "F3–Ti(l)": [2.07, 2.29], "F4–Ti(l)": [2.06, 2.15], "F5–Ti(l)": [2.05, 2.24]}, "own_bonds_Å": {"Ti1–F2": 2.14, "Ti1–F3": 2.07, "Ti1–F4": 2.15, "Ti1–F5": 2.11}, "bader_charge_e": "not given, as its basins were doubtful", "work_function_eV": {"the_layer_alone": 3.64, "with_it": 3.76}, "wavenumbers_cm-1": "102 139 147 167 179 199 233 247 275 314 326 338 363 382 390", "structure_Å": "Ti1 0.00 0.00 2.87; F2 -1.20 -1.69 3.40; F3 -1.32 1.44 3.55; F4 1.16 1.72 3.45; F5 1.29 -1.54 3.52; Ti(l) 0.13 -2.64 1.96; Ti(l) -2.50 -1.92 1.83; Ti(l) 2.57 -1.72 1.93; Ti(l) -0.14 2.78 2.11; Ti(l) -2.58 1.76 1.93; Ti(l) -1.36 0.01 0.36; Ti(l) 1.23 0.03 0.41; Ti(l) 2.47 1.93 1.87"}, "doubts": ["Some of these results are doubtful; see the notes after them."], "notes_on_the_results": {"doubts": ["TiF4* moves distant atoms of the slab or the layer by up to 0.75 Å, so its energy may include a change of the face itself.", "TiF4* had the program's warning on its electronic state: changed order, unconfirmed state.", "On PET-MAD 35 of 112 starts of TiF4* broke up, so it may split as it lands. Its state is only the lowest that stayed whole.", "The layer alone had the program's warning on its electronic state: changed order."]}, "run_times": ["a search for a fragment's layers with the learned potential PET-MAD (114 atoms): 2,484 s on 16 vCPUs (AMD EPYC).", "anneals by molecular dynamics, and relaxations with a learned potential, and not DFT (109 atoms): 107 s on one shared H100.", "relaxations with a learned potential, and not DFT, 2 runs (109 to 114 atoms): 1 to 13 s each on one shared H100.", "rev-vdW-DF2 relaxation of a slab in our DFT code, 8 runs (109 to 114 atoms): 165 to 964 s each on 16 vCPUs (AMD EPYC, Intel Xeon).", "rev-vdW-DF2 single point on a slab in our DFT code, with a search for lower electronic states, 4 runs (109 to 114 atoms): 36 to 1,285 s each on 16 vCPUs (AMD EPYC, Intel Xeon).", "a search for a fragment's poses with the learned potential PET-MAD (114 atoms): 1,381 s on 16 vCPUs (Intel Xeon).", "r²SCAN+rVV10 single point on a slab in our DFT code, with a search for lower electronic states, 2 runs (109 to 114 atoms): 311 to 441 s each on 16 vCPUs (Intel Xeon).", "optB88-vdW single point on a slab in our DFT code, with a search for lower electronic states, 2 runs (109 to 114 atoms): 60 to 173 s each on 16 vCPUs (AMD EPYC, Intel Xeon).", "RPBE single point on a slab in our DFT code, with a search for lower electronic states, 2 runs (109 to 114 atoms): 105 to 184 s each on 16 vCPUs (Intel Xeon).", "r²SCAN+rVV10 single point on a slab in our DFT code, with a search for lower electronic states, 2 runs (109 to 114 atoms): 2,015 to 2,392 s each on 32 vCPUs (AMD EPYC).", "rev-vdW-DF2 force constants of an adsorbate by finite differences in our DFT code (114 atoms): 783 s on 16 vCPUs (Intel Xeon)."]}